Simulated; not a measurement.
{"material": "amorphous SiO₂/largely crystalline HfO₂ with an oxide layer of 75% Tl and 25% Al", "family": "dipole layers between amorphous silica and largely crystalline hafnia", "design": {"dopant": "Al", "codopant": "Tl", "share": 75}, "added_cations_1e14_per_cm2": {"Al": 1.81, "Tl": 5.44}, "method": "Learned potentials made this structure. NEP89 quenched the two films, and PET-MAD relaxed them, and then, with every mass set to 25 u, melted the middle of the stack at 5000 K, held it at 3200 K for 4.5 ps, cooled it to 1400 K in 9 ps and then to 100 K, and relaxed it. r²SCAN at 500 eV (PAW, Γ point, dipole correction) then relaxed it for up to 12 steps, towards 0.12 eV/Å. Atoms tagged 0 stayed where the potentials put them, and those tagged 2 moved as one body. The undoped stacks' and crystalline oxides' values were calculated beforehand in the DFT code, with the same PAW files. A threshold shift is the vacuum step of a blank, which is the same stack with a layer of HfO₂, less this stack's.", "check_against_measurements": "This method missed its check: for six elements, differences between mean shifts were 0.32 V off, where 0.25 was allowed and predicting no change gives 0.44. That supports a large change's direction, and not its size. The other quantities are unchecked. Measured with Al alone, in other stacks: +40 mV for each 10¹⁴/cm² (Suarez-Segovia et al., IEEE Electron Device Letters), and +0.12 V for 0.56 nm of its oxide (Zheng et al., IEEE Transactions on Electron Devices, 2022). No measured shift was compared for Tl.", "limits": "There is no silicon channel, gate metal or fixed charge, and the layer was put at the interface by hand. The potentials have no explicit long-range electrostatics. PET-MAD's energies favour large dipoles more than r²SCAN's do, so it probably exaggerates differences between layers. The slab's free faces can set its gap. The melt's height is fixed by an assumed volume for each oxide, which the added thickness mostly repeats.", "note": "This is one small glass. Its step scatters from glass to glass by 0.6 to 1.2 V, depending on the layer, so only the mean of many is a prediction. A state's shares are as the DFT code divides it among the atoms, and another division would give other shares.", "zero_of_the_shifts": "The blank only adds HfO₂ to HfO₂, which should shift nothing, yet its vacuum step lies 0.26 ± 0.05 V from that of the stack with no layer, for an unknown cause. So the zero of these shifts is unsure by about that much, and those from the blank were mostly more negative than the measured ones.", "threshold_shift_of_all_cells_V": {"mean": -1.077, "standard_error": 0.091, "cells": 123, "mean_from_the_stack_with_no_layer": -0.815}, "r2SCAN": {"vacuum_step_hafnia_less_silica_eV": -0.725, "slab_gap_eV": 3.14, "highest_filled_state_shares": {"O": 0.57, "Si": 0.01, "Hf": 0.03, "Tl": 0.38, "Al": 0.0}, "lowest_empty_state_shares": {"O": 0.31, "Si": 0.01, "Hf": 0.05, "Tl": 0.62, "Al": 0.0}, "threshold_shift_V": -0.273, "largest_force_left_eV_per_angstrom": 0.098, "dopants": {"Al": {"effective_coordination_number": 4.41, "oxygen_bond_angstrom": 1.809, "share_of_its_oxygens_on_Si": 0.44, "share_of_its_oxygens_on_Hf": 0.78}, "Tl": {"effective_coordination_number": 3.32, "oxygen_bond_angstrom": 2.608, "share_of_its_oxygens_on_Si": 0.55, "share_of_its_oxygens_on_Hf": 0.6}}, "Si_O_Si_bridges": 42, "oxygens_on_one_Si": 12, "O_O_bonds": 0}, "structure_from_the_learned_potentials": {"cell_angstrom": [10.5, 10.5, 29.0], "elements": "O O Si Si Si Si O Si O O O Si O O O O O O O O Si Si Si Si O O O O O O O Si O O O O O O Si O Si O O O Si Si Si Si O O Si Si Si O O O Si O O O O O O Si Si Si O O O O O O Hf O O O Hf O Hf O O Hf Hf O Hf O O O O Hf O Hf Hf O O O O O O O O O O O O O O O O Hf O O Hf Hf O Hf O O O O Hf Hf Hf O Hf Hf Hf Hf O O O O O O Hf O O O O Hf Hf O O Hf O Tl Tl O O Tl O O Al Tl Al O Tl Tl", "tags": "01000011111001110101001001000010001001101101101111101111101100010011000011211122222122212221112211222121211111121222211212121221121122211211212111111111111111", "positions_angstrom": [[1.488, 1.186, 7.021], [3.459, 1.363, 9.975], [5.208, 3.607, 6.365], [2.001, 6.512, 8.586], [0.108, 1.765, 7.716], [2.524, 10.424, 6.795], [9.15, 2.944, 11.176], [4.214, 7.358, 16.816], [3.933, 2.94, 11.878], [2.868, 0.593, 12.537], [7.418, 3.616, 13.747], [10.142, 4.735, 8.015], [2.964, 9.984, 8.314], [9.182, 7.796, 10.199], [4.632, 9.594, 10.344], [7.121, 8.62, 15.067], [0.076, 7.246, 5.222], [8.544, 7.708, 12.744], [6.92, 10.474, 6.234], [5.681, 8.406, 12.557], [5.449, 0.636, 6.568], [6.545, 5.991, 6.507], [4.162, 4.527, 11.793], [3.738, 6.014, 6.23], [5.057, 3.62, 7.982], [6.812, 3.891, 9.983], [7.717, 6.801, 5.751], [5.443, 2.107, 5.888], [2.614, 6.814, 5.398], [1.752, 9.341, 5.863], [2.222, 7.068, 10.105], [5.653, 4.68, 9.045], [9.348, 0.839, 7.206], [1.266, 7.563, 7.59], [6.53, 7.727, 10.033], [9.539, 5.99, 7.195], [3.376, 6.123, 7.815], [2.492, 7.554, 12.873], [8.315, 4.178, 10.489], [9.103, 8.836, 6.336], [2.354, 7.401, 14.49], [0.093, 1.664, 9.305], [10.342, 3.314, 7.235], [9.983, 0.578, 11.729], [6.266, 4.608, 14.259], [9.23, 7.217, 6.151], [2.884, 1.774, 11.457], [5.87, 8.852, 11.034], [4.65, 5.054, 10.289], [9.11, 4.51, 9.167], [10.411, 1.864, 10.899], [4.172, 0.146, 9.193], [1.933, 6.602, 11.651], [6.794, 6.175, 14.386], [8.451, 5.472, 11.464], [0.318, 6.51, 11.847], [9.257, 6.895, 11.579], [7.96, 9.428, 8.431], [1.37, 2.436, 11.372], [7.266, 9.786, 10.891], [6.523, 4.466, 5.939], [3.907, 4.44, 5.802], [3.986, 0.092, 6.048], [7.877, 8.671, 9.815], [1.427, 7.761, 5.973], [8.323, 10.082, 7.004], [5.092, 4.839, 13.09], [2.685, 5.206, 11.931], [5.176, 6.732, 6.04], [1.083, 5.178, 8.626], [6.45, 5.825, 8.158], [5.37, 0.556, 8.187], [7.437, 1.872, 19.651], [2.233, 8.366, 19.798], [7.48, 4.412, 21.956], [9.231, 5.77, 20.097], [7.412, 7.108, 16.28], [9.195, 0.515, 20.165], [7.48, 8.192, 23.335], [0.485, 6.946, 21.754], [3.98, 4.417, 21.966], [5.73, 5.528, 22.239], [3.978, 8.195, 23.341], [7.656, 3.207, 17.938], [5.73, 0.284, 22.248], [0.48, 4.416, 21.965], [9.23, 1.646, 23.728], [5.794, 3.103, 19.614], [2.229, 1.651, 23.735], [3.98, 2.947, 23.359], [5.73, 1.648, 23.725], [0.531, 7.342, 19.672], [7.426, 7.151, 19.613], [2.25, 3.13, 19.85], [2.23, 9.344, 23.772], [2.23, 4.096, 23.778], [4.434, 0.783, 18.121], [0.166, 8.455, 17.838], [9.226, 4.092, 23.777], [0.483, 9.67, 21.955], [3.972, 1.698, 21.772], [7.67, 5.72, 18.048], [2.228, 6.901, 23.719], [4.468, 8.674, 17.739], [7.478, 1.694, 21.77], [7.287, 0.277, 18.308], [0.51, 3.409, 18.074], [3.159, 6.543, 17.773], [9.225, 3.011, 19.951], [5.894, 4.442, 17.957], [1.277, 8.475, 15.088], [3.968, 6.946, 21.755], [9.145, 9.784, 18.535], [0.482, 8.194, 23.34], [5.732, 9.34, 23.767], [2.23, 0.29, 22.253], [7.48, 9.666, 21.949], [5.78, 8.475, 19.783], [5.647, 5.869, 19.782], [3.978, 9.671, 21.956], [0.42, 7.08, 16.373], [0.48, 2.947, 23.36], [3.997, 1.978, 19.631], [9.231, 6.896, 23.707], [0.547, 1.818, 19.612], [9.23, 5.527, 22.239], [2.23, 5.534, 22.244], [3.936, 7.407, 19.675], [5.705, 0.607, 20.216], [5.733, 4.093, 23.778], [2.263, 5.818, 20.094], [2.226, 0.682, 20.085], [5.728, 6.899, 23.706], [0.482, 1.698, 21.773], [7.48, 2.945, 23.356], [3.949, 3.781, 17.996], [0.002, 0.681, 18.03], [9.229, 9.337, 23.765], [9.229, 8.329, 19.977], [9.28, 4.41, 18.57], [9.231, 0.284, 22.248], [0.468, 5.902, 18.089], [7.478, 6.94, 21.752], [2.184, 4.577, 18.494], [9.227, 6.421, 15.778], [0.747, 0.414, 13.845], [7.259, 1.809, 15.8], [1.732, 6.047, 15.154], [7.761, 8.285, 17.871], [2.273, 10.366, 17.107], [5.543, 6.44, 16.896], [3.791, 7.678, 15.271], [5.597, 10.014, 18.719], [4.569, 0.027, 14.119], [7.0, 7.754, 13.555], [5.91, 4.109, 15.805], [9.726, 4.308, 13.907], [7.764, 0.993, 12.63]]}, "structure_after_r2SCAN": {"cell_angstrom": [10.5, 10.5, 29.0], "elements": "O O Si Si Si Si O Si O O O Si O O O O O O O O Si Si Si Si O O O O O O O Si O O O O O O Si O Si O O O Si Si Si Si O O Si Si Si O O O Si O O O O O O Si Si Si O O O O O O Hf O O O Hf O Hf O O Hf Hf O Hf O O O O Hf O Hf Hf O O O O O O O O O O O O O O O O Hf O O Hf Hf O Hf O O O O Hf Hf Hf O Hf Hf Hf Hf O O O O O O Hf O O O O Hf Hf O O Hf O Tl Tl O O Tl O O Al Tl Al O Tl Tl", "tags": "01000011111001110101001001000010001001101101101111101111101100010011000011211122222122212221112211222121211111121222211212121221121122211211212111111111111111", "positions_angstrom": [[1.488, 1.186, 7.021], [3.501, 1.399, 9.961], [5.208, 3.607, 6.365], [2.001, 6.512, 8.586], [0.108, 1.765, 7.716], [2.524, 10.424, 6.795], [9.143, 2.956, 11.173], [4.005, 7.981, 16.652], [3.934, 3.054, 11.837], [2.834, 0.736, 12.524], [7.312, 3.906, 13.865], [10.142, 4.735, 8.015], [2.964, 9.984, 8.314], [9.171, 7.774, 10.139], [4.611, 9.599, 10.329], [7.134, 9.018, 14.79], [0.076, 7.246, 5.222], [8.556, 7.746, 12.669], [6.92, 10.474, 6.234], [5.62, 8.412, 12.484], [5.449, 0.636, 6.568], [6.545, 5.991, 6.507], [4.131, 4.645, 11.743], [3.738, 6.014, 6.23], [5.057, 3.62, 7.982], [6.794, 3.89, 9.989], [7.717, 6.801, 5.751], [5.443, 2.107, 5.888], [2.614, 6.814, 5.398], [1.752, 9.341, 5.863], [2.202, 7.128, 10.07], [5.653, 4.68, 9.045], [9.348, 0.839, 7.206], [1.266, 7.563, 7.59], [6.511, 7.743, 9.982], [9.539, 5.99, 7.195], [3.376, 6.123, 7.815], [2.375, 7.736, 12.75], [8.304, 4.178, 10.482], [9.103, 8.836, 6.336], [2.129, 7.824, 14.348], [0.064, 1.644, 9.303], [10.342, 3.314, 7.235], [10.088, 0.649, 11.795], [6.139, 4.935, 14.239], [9.23, 7.217, 6.151], [2.894, 1.878, 11.407], [5.853, 8.861, 10.984], [4.631, 5.122, 10.238], [9.099, 4.51, 9.158], [10.431, 1.913, 10.892], [4.172, 0.146, 9.193], [1.887, 6.684, 11.607], [6.683, 6.481, 14.372], [8.414, 5.482, 11.442], [0.286, 6.488, 11.788], [9.241, 6.888, 11.522], [7.96, 9.428, 8.431], [1.392, 2.556, 11.268], [7.272, 9.776, 10.897], [6.523, 4.466, 5.939], [3.907, 4.44, 5.802], [3.986, 0.092, 6.048], [7.872, 8.666, 9.801], [1.427, 7.761, 5.973], [8.323, 10.082, 7.004], [5.054, 5.058, 13.0], [2.659, 5.311, 11.908], [5.176, 6.732, 6.04], [1.083, 5.178, 8.626], [6.45, 5.825, 8.158], [5.37, 0.556, 8.187], [7.192, 2.572, 19.476], [1.966, 9.093, 19.528], [7.201, 5.168, 21.774], [8.968, 6.512, 19.904], [7.204, 7.644, 16.19], [8.922, 1.25, 19.972], [7.202, 8.949, 23.153], [0.206, 7.702, 21.571], [3.702, 5.173, 21.783], [5.452, 6.284, 22.057], [3.7, 8.952, 23.158], [7.425, 3.847, 17.753], [5.452, 1.04, 22.065], [0.202, 5.172, 21.783], [8.951, 2.403, 23.546], [5.547, 3.808, 19.453], [1.951, 2.408, 23.553], [3.701, 3.704, 23.177], [5.452, 2.405, 23.543], [0.266, 8.055, 19.498], [7.144, 7.857, 19.466], [1.96, 3.856, 19.714], [1.952, 10.1, 23.59], [1.952, 4.852, 23.596], [4.163, 1.459, 17.945], [-0.156, 9.109, 17.599], [8.948, 4.848, 23.595], [0.204, 10.426, 21.773], [3.694, 2.454, 21.59], [7.34, 6.355, 17.961], [1.95, 7.657, 23.536], [4.34, 9.328, 17.487], [7.2, 2.45, 21.588], [7.021, 0.938, 18.152], [0.248, 4.104, 17.898], [2.95, 7.218, 17.635], [8.963, 3.752, 19.793], [5.63, 5.046, 17.79], [0.99, 8.925, 14.746], [3.69, 7.702, 21.572], [8.876, 10.475, 18.354], [0.204, 8.95, 23.158], [5.454, 10.096, 23.585], [1.952, 1.046, 22.071], [7.202, 10.423, 21.767], [5.509, 9.207, 19.631], [5.35, 6.612, 19.661], [3.7, 10.427, 21.773], [0.159, 7.68, 16.216], [0.201, 3.703, 23.178], [3.718, 2.696, 19.442], [8.953, 7.653, 23.525], [0.267, 2.538, 19.426], [8.952, 6.284, 22.057], [1.951, 6.29, 22.062], [3.686, 8.114, 19.517], [5.432, 1.337, 20.027], [5.455, 4.85, 23.596], [1.995, 6.554, 19.93], [1.955, 1.405, 19.873], [5.45, 7.656, 23.524], [0.203, 2.455, 21.59], [7.202, 3.701, 23.174], [3.67, 4.419, 17.878], [-0.263, 1.366, 17.856], [8.95, 10.093, 23.583], [8.966, 9.069, 19.807], [9.017, 5.111, 18.397], [8.953, 1.04, 22.066], [0.248, 6.595, 17.961], [7.2, 7.696, 21.569], [1.926, 5.272, 18.346], [8.998, 6.83, 15.804], [0.842, 0.924, 13.935], [6.8, 2.195, 15.721], [1.54, 6.544, 15.166], [7.492, 8.932, 17.691], [2.021, 10.894, 17.123], [5.294, 7.009, 16.674], [3.535, 8.263, 15.109], [5.335, 10.71, 18.551], [4.6, 0.165, 14.042], [7.013, 7.93, 13.43], [5.592, 4.534, 15.739], [9.626, 4.503, 14.05], [7.914, 0.923, 12.741]]}, "run_times": ["melt and quench of 2 cells with the learned potential PET-MAD, 64 runs (158 atoms): 2,006 to 5,754 s each on 4 vCPUs (AMD EPYC, Intel Xeon).", "r²SCAN relaxation, 123 runs (158 atoms): 98 to 1,261 s each on 16 vCPUs (AMD EPYC, Intel Xeon).", "HSE06 single point, 4 runs (158 atoms): 378 to 661 s each on 16 vCPUs (AMD EPYC, Intel Xeon)."]}